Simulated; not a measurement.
{"formula": "C13H13N3O4", "space_group": "Pc", "property": "effective masses", "method": {"name": "r²SCAN+rVV10 without spin–orbit coupling or phonons, as the bare bands' conductivity masses, averaged over each edge's carriers at 300 K", "program": "The DFT code and BoltzTraP2 26.3.1"}, "notes": ["A carrier's mass is the harmonic mean over directions.", "The distance to the next band is the least at one k-point, among the states within 0.1 eV of the edge.", "A density-of-states mass gives the effective density of states at 300 K, and can lie under the conductivity mass where a band isn't parabolic.", "Values are capped at 50 mₑ. A heavier mass is only rough, and the interpolation's noise can make it far too light.", "Coordinates of k are in the reciprocal axes of the conventional cell."], "caution": "Some of these results are doubtful; see the notes after them.", "values": {"electron_mass_mₑ": 14, "electron_masses_by_direction_mₑ": {"along b": 9.2, "at 7° from c": 12, "at 7° from the normal to the bc plane": "over 50"}, "electron_density_of_states_mass_mₑ": 7.8, "effective_density_of_conduction_states_at_300_K_per_cm3": 5.4e+20, "conduction_bottom_at": "zone-boundary point k = (0, 0.5, 0)", "distance_to_the_next_conduction_band_eV": 0.0, "hole_mass_mₑ": 31, "hole_masses_by_direction_mₑ": {"along b": 14, "at 2° from c": 45, "at 2° from the normal to the bc plane": "over 50"}, "hole_density_of_states_mass_mₑ": 18, "effective_density_of_valence_states_at_300_K_per_cm3": 1.9e+21, "valence_top_at": "near k = (0.25, 0.25, 0)", "distance_to_the_next_valence_band_eV": 0.0}, "structure": {"cell": {"a": 13.821, "b": 3.764, "c": 12.652, "beta": 115.55}, "sites": [["C", "2a", 0, 0.0038, 0], ["C", "2a", 0.0946, 0.1211, 0.1082], ["C", "2a", 0.1011, 0.0571, 0.2213], ["C", "2a", 0.1792, 0.2986, 0.1039], ["C", "2a", 0.1876, 0.168, 0.3201], ["C", "2a", 0.2725, 0.3532, 0.3107], ["C", "2a", 0.4739, 0.1068, 0.72], ["C", "2a", 0.5655, 0.0581, 0.2024], ["C", "2a", 0.5663, 0.0638, 0.0926], ["C", "2a", 0.6519, 0.2019, 0.299], ["C", "2a", 0.6521, 0.2095, 0.0786], ["C", "2a", 0.7401, 0.3371, 0.2877], ["C", "2a", 0.7386, 0.3373, 0.1771], ["H", "2a", 0.0084, 0.0758, 0.921], ["H", "2a", 0.0362, 0.0847, 0.7292], ["H", "2a", 0.1832, 0.3653, 0.0225], ["H", "2a", 0.1935, 0.1184, 0.4071], ["H", "2a", 0.3243, 0.4528, 0.6872], ["H", "2a", 0.3715, 0.4095, 0.485], ["H", "2a", 0.4128, 0.3818, 0.8845], ["H", "2a", 0.5, 0.0459, 0.5171], ["H", "2a", 0.6492, 0.207, 0.3831], ["H", "2a", 0.6517, 0.2219, -0.0069], ["H", "2a", 0.8078, 0.4454, 0.3619], ["H", "2a", 0.9262, 0.124, 0.9952], ["H", "2a", 0.989, 0.283, 0.5], ["O", "2a", 0.3976, 0.2469, 0.632], ["O", "2a", 0.4798, 0.0989, 0.8213], ["O", "2a", 0.8215, 0.459, 0.5646], ["O", "2a", 0.9127, 0.4588, 0.7532], ["N", "2a", 0.2644, 0.4079, 0.2015], ["N", "2a", 0.3569, 0.4823, 0.4016], ["N", "2a", 0.8303, 0.4826, 0.164]], "relaxed_in": "r²SCAN+rVV10", "starting_structure": "a measured one from the Crystallography Open Database"}, "ground_state": {"method": "r²SCAN+rVV10", "program": "dft", "energy_above_hull_meV_per_atom": 269, "magnetic_order": "none"}, "notes_on_the_results": {"notes": ["Electrons, whose edge lies at the zone-boundary point k = (0, 0.5, 0): 9.16 mₑ along b, 11.8 at 7° from c and 62 at 7° from the normal to the bc plane, with a harmonic mean of 14.3. Their density-of-states mass, with all bands and valleys, is 7.77 mₑ. At the edge's own wavevector, the next band lies 0.07 eV higher. Among the states within 0.1 eV of the edge, that vertical distance falls to zero.", "Holes, whose edge lies at a point near k = (0.25, 0.25, 0): 13.8 mₑ along b, 44.7 at 2° from c and 570 at 2° from the normal to the bc plane, with a harmonic mean of 31.0. Their density-of-states mass, with all bands and valleys, is 18.0 mₑ. At the edge's own wavevector, the next band lies 0.03 eV lower. Among the states within 0.1 eV of the edge, that vertical distance falls to zero.", "HSE06 puts the valence top near k = (0, 0.17, 0), so the holes' masses may differ from these.", "The remaining notes are on the crystal's structure and ground state.", "Its volume ends 6% smaller and its cell's b ends 6% shorter than in the measured structure from which it began. The calculation leaves out thermal and zero-point expansion.", "In our tests on crystals of molecules, so narrow a gap in r²SCAN+rVV10 was typically 25 to 40% narrower than HSE06's, which may itself be too narrow."], "on_the_method": {"known_error": "We have no test on crystals of molecules or on bands as narrow as its electrons' and holes', whose masses depend strongly on the functional, and whose real carriers often hop as small polarons."}}, "run_times": {"this_property": ["r²SCAN+rVV10 single point with band energies, 6 runs (66 atoms, 18 k-points): from 7 s (bands at 1 k-point) to 1.9 min (bands at 320 k-points) on 16 vCPUs, summing to 4.2 min.", "BoltzTraP2, band interpolation and Boltzmann transport (66 atoms, 5 bands, 87 irreducible k-points): 3 s on 4 vCPUs (Intel Xeon).", "Together these used 67 vCPU-minutes."]}}